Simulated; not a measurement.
{"formula": "LaGaO3", "space_group": "R-3c", "property": "phonon-limited carrier mobility", "of": {"carriers": "electrons"}, "method": {"name": "An attempt at the iterated Boltzmann equation with all phonons and electron–phonon matrix elements in PBEsol at the structure given, dipoles and quadrupoles included, on bands that our own script fitted to HSE06's, without spin–orbit coupling", "program": "ABINIT 10.8.3, and our DFT code for HSE06's bands", "known_error": "In our tests it found imaginary phonons in several crystals that exist at 300 K, among them halides of silver and thallium, and cubic perovskites."}, "notes": ["The remaining notes are on the crystal's structure and ground state.", "The gap in r²SCAN is typically 20 to 30% too narrow, by our tests."], "caution": "Some of these results are doubtful; see the notes after them.", "values": {"drift_mobility_300K_cm2_per_V_s": null}, "structure": {"cell": {"a": 5.531, "c": 13.351}, "sites": [["La", "6a", 0, 0, 0.25], ["Ga", "6b", 0, 0, 0], ["O", "18e", 0.4389, 0, 0.25]], "relaxed_in": "r²SCAN", "starting_structure": "a calculated one from the Materials Project"}, "ground_state": {"method": "r²SCAN", "program": "our DFT code", "energy_above_hull_meV_per_atom": 0, "magnetic_order": "none"}, "notes_on_the_results": {"notes": ["No value is given, since the crystal has imaginary phonons in PBEsol at this structure, which wasn't relaxed in PBEsol. The crystal may distort, or be held by its atoms' own motion, or PBEsol may be wrong at this structure.", "The run's numbers follow all the same, and may be far off. Its mobility at 300 K came out at 93 cm²/(V s) as a mean over directions, with 88 in the basal plane and 100 along c. The imaginary phonons, which reach about 7.3i meV, are left out of the scattering. Real phonons near zero energy scatter too strongly, since nothing here stiffens them as the atoms' own motion would at 300 K.", "The electrons lie in one valley at Γ.", "Averaged over the electrons at 300 K, their conductivity mass is 0.47 mₑ as a mean over directions and their density-of-states mass 0.47 mₑ. The mobility and that conductivity mass imply that they lose their momentum every 25 fs.", "With PBEsol's gap widened by 1.83 eV to HSE06's, the electronic permittivity is 4.4 as a mean over directions. The highest phonon has 87 meV.", "With a third as many wavevectors for the carriers, the mobility is 12% higher, so a finer mesh would probably lower it further."]}, "run_times": {"this_property": ["ABINIT, PBEsol search for band valleys with its ground state (10 atoms): 18 min on 32 vCPUs (AMD EPYC).", "ABINIT, PBEsol DFPT electron–phonon coupling with its ground state and iterative Boltzmann mobilities, completed despite an imaginary phonon (10 atoms, 3×3×3 q-mesh, k-meshes up to 46×46×46 near the band edge): 78 min on 60 vCPUs (AMD EPYC)."]}}